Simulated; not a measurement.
{"formula": "TlAgSnS3", "space_group": "Pnma", "property": "Mössbauer parameters", "of": {"nucleus": "119Sn"}, "method": {"name": "r²SCAN", "program": "dft", "known_error": "In our tests its isomer shifts missed 27 measured ones by 0.12 mm/s on average, and its splittings were typically a quarter off, and too large for tin(II)."}, "notes": ["The parameters are for atoms at rest. Velocities are for the γ ray of 23.87 keV. The splitting has the sign of eQVzz, for the excited level's tabulated quadrupole moment Q of −132 mb (Stone, IAEA, INDC(NDS)-0833, 2021).", "The isomer shift is against CaSnO₃ or SnO₂, from the density at the nucleus by a straight line that is fitted to the measured shifts of 27 sites. How well it ranks similar crystals hasn't been tested.", "Spin–orbit coupling is left out, which can move the gradients at and beside Tl and Sn. In our tests it moved some heavy elements' by next to nothing, and Bi's in Bi₂Se₃ by over half.", "The remaining notes are on the crystal's structure and ground state.", "r²SCAN puts Cu's and Ag's filled d levels too high, so such a compound's gap is typically 0.6 to 1.1 eV too narrow, and can close."], "structure": {"cell": {"a": 14.15, "b": 3.83, "c": 10.599}, "sites": [["Tl", "4c", 0.1497, 0.25, 0.0244], ["Ag", "4c", 0.3087, 0.25, 0.2701], ["Sn", "4c", 0.4551, 0.25, 0.8564], ["S", "4c", 0.1059, 0.25, 0.5072], ["S", "4c", 0.3038, 0.25, 0.735], ["S", "4c", 0.4799, 0.25, 0.2857]], "relaxed_in": "r²SCAN", "starting_structure": "a calculated one from the Open Quantum Materials Database"}, "values": {"sites": {"Sn": {"isomer_shift_mm_per_s": 1.22, "quadrupole_splitting_mm_per_s": 0.55, "Vzz_1e21_V_per_m2": -6.42, "asymmetry": 0.4, "Vzz_axis": "towards a neighbouring S"}}}, "ground_state": {"method": "r²SCAN", "program": "dft", "energy_above_hull_meV_per_atom": 1, "magnetic_order": "none"}, "notes_on_the_results": {"notes": ["By Löwdin's projections, Sn's valence shell holds 1.20 s and 1.96 p electrons, of which the p orbital along the axis of Vzz holds 0.67 electrons, and the two across it 0.65 each on average. These counts move charge from anions to cations, so they compare only between sites with like neighbours, and to about 0.03 electron. In our tests an imbalance of under 0.2 electron followed the gradient poorly. In a few test crystals an s electron was worth about +3.6 mm/s of shift, and a p electron −0.4."]}, "run_times": {"this_property": ["r²SCAN single point with electric field gradients (24 atoms, 72 k-points): 14 s on 16 vCPUs (Intel Xeon).", "r²SCAN single point (24 atoms, 72 k-points): 32 s on 16 vCPUs (Intel Xeon).", "Together these used 12 vCPU-minutes."]}}